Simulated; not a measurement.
{"formula": "Li2SrPaF8", "space_group": "I-4", "property": "effective masses", "method": {"name": "r²SCAN without spin–orbit coupling or phonons, as the bare bands' conductivity masses, averaged over each edge's carriers at 300 K", "program": "The DFT code and BoltzTraP2 26.3.1"}, "notes": ["A carrier's mass is the harmonic mean over directions.", "The distance to the next band is the least at one k-point, among the states within 0.1 eV of the edge.", "A density-of-states mass is that of one band with both spins which would hold as many carriers.", "The moments are held in their order, which a real crystal may have lost at 300 K. Another order, even of nearly the same energy, can halve or double a heavy mass.", "Values are capped at 50 mₑ. A heavier mass is only rough, and the interpolation's noise can make it far too light.", "In reality an actinide's 5f bands are much changed by spin–orbit coupling and by correlation, which are left out, so the figures for any edge that is made of them are only a rough guide.", "The remaining notes are on the crystal's structure and ground state.", "Few compounds of Pa have been made, so a missing competing phase is likelier than usual.", "A partly filled 5f shell has several states in r²SCAN, and a calculation can end in one that is up to 0.1 eV per atom above the lowest, with another gap and another ranking of the magnetic orders.", "r²SCAN puts the filled 5f levels of protactinium too high and the empty ones too low, so the real gap may be much wider than r²SCAN's, as it was by 1.5 to 2 eV in our tests of three dioxides.", "With spin–orbit coupling a gap in r²SCAN is usually too narrow, so it needn't be nearer the real one than the gap without.", "r²SCAN can choose the wrong magnetic order, or give one to a crystal that really has none."], "caution": "Some of these results are doubtful; see the notes after them.", "structure": {"cell": {"a": 5.289, "c": 11.462}, "sites": [["Li", "2a", 0, 0, 0], ["Li", "2c", 0, 0.5, 0.25], ["Sr", "2b", 0, 0, 0.5], ["Pa", "2d", 0, 0.5, 0.75], ["F", "8g", 0.1397, 0.2731, 0.9137], ["F", "8g", 0.1624, 0.7788, 0.3203]], "relaxed_in": "r²SCAN", "starting_structure": "a calculated one from the Alexandria database"}, "values": {"electron_mass_mₑ": "over 50", "electron_masses_by_direction_mₑ": {"in the ab plane": "over 50", "along c": "over 50"}, "electron_density_of_states_mass_mₑ": 28, "effective_density_of_conduction_states_at_300_K_per_cm3": 3.6e+21, "conduction_bottom_at": "Γ", "distance_to_the_next_conduction_band_of_its_spin_eV": 0.11, "distance_to_the_conduction_bottom_of_the_other_spin_eV": 0.65, "hole_mass_mₑ": "over 50", "hole_masses_by_direction_mₑ": {"in the ab plane": "over 50", "along c": "over 50"}, "hole_density_of_states_mass_mₑ": 32, "effective_density_of_valence_states_at_300_K_per_cm3": 4.5e+21, "valence_top_at": "Γ", "distance_to_the_next_valence_band_of_its_spin_eV": "over 3", "distance_to_the_valence_top_of_the_other_spin_eV": "over 3"}, "ground_state": {"method": "r²SCAN", "program": "dft", "energy_above_hull_meV_per_atom": 0, "magnetic_order": "ferromagnetic", "kind_of_order_is_decided_in_this_method": false}, "notes_on_the_results": {"notes": ["Electrons, whose edge lies at Γ: 1200 mₑ in the ab plane and 330 along c, with a harmonic mean of 640. Their density-of-states mass, that of one band with both spins which would hold as many carriers as all their valleys do, is 27.6 mₑ. At the edge's own wavevector, the next band of its spin lies 0.16 eV higher. Among the states within 0.1 eV of the edge, that vertical distance falls to about 0.11 eV. The other spin's edge lies about 0.65 eV higher.", "Holes, whose edge lies at Γ: 1400 mₑ in the ab plane and 9600 along c, with a harmonic mean of 2000. Their density-of-states mass, that of one band with both spins which would hold as many carriers as all their valleys do, is 31.9 mₑ. At the edge's own wavevector, the next band of its spin lies 5.39 eV lower. Among the states within 0.1 eV of the edge, that vertical distance falls to about 5.36 eV. The other spin's edge lies about 5.37 eV lower.", "The gap of these bands, 1.02 eV, is well under HSE06's, 3.37, so their edges may be other states than the real ones, or have other shapes.", "The remaining notes are on the crystal's structure and ground state.", "The ground state's moments on protactinium are the spins alone, without the orbital moments that spin–orbit coupling brings. The real moments on protactinium, and their order, may be quite different, or they may vanish.", "The magnetic order is undecided, since the lowest states are too close to rank with confidence."], "on_the_method": {"known_error": "We have no test on magnets or on bands as narrow as its electrons' and holes', whose masses depend strongly on the functional, and whose real carriers often hop as small polarons."}}, "run_times": {"this_property": ["r²SCAN single point with band energies, 4 runs (12 atoms, 256 k-points, spin-polarised): from 8 s (bands at 67 k-points) to 65 s (bands at 320 k-points) on 16 vCPUs, summing to 2.2 min.", "BoltzTraP2, band interpolation and Boltzmann transport (12 atoms, 4 bands, 67 irreducible k-points): 3 s on 4 vCPUs (AMD EPYC).", "Together these used 35 vCPU-minutes."]}}